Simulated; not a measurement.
{"stack_from_the_bottom_up": "TiN(001) | Ru(0001)", "subject": "The electrical resistance and the adhesion of a clean, sharp join of two conductors, as at the floor of a via in a chip's wiring.", "series": ["Sharp joins of Ru and TiN (what changes is their faces or their orientation, and with those the strains of the match)", "Sharp joins with TiN(001) (what changes is the other conductor, and with it the match of the lattices)", "Sharp joins with Ru(0001) (what changes is the other conductor, and with it the match of the lattices)"], "method": {"structure": "Plane-wave PAW r²SCAN in our DFT code, at 0 K, with a smooth cutoff centred on 510 eV and no spin–orbit coupling. The slab has 190 atoms and 100 Å², with vacuum beyond it and a dipole correction. Its crystals share one plane lattice, at which each bulk was relaxed along the normal. Each lead's outer planes keep that bulk's spacing, and the upper ones move as one block. The rest was relaxed with 10 k-points in the plane and 0.2 eV of Gaussian smearing, without spin.", "search": "The learned potentials PET-MAD-XS and PET-MAD proposed forms, in 945 relaxations and short anneals. Those varied each crystal's translation and twin, and the number of each lead's atoms at its face (by whole formula units), which come from or go to its bulk. The first, independent searches ended 0.01 and 0.14 J/m² over PET-MAD's lowest, and others went on from their forms, so a lower one may well exist. r²SCAN relaxed 6 forms, and the lowest that kept both leads' crystals whole is given, whose start PET-MAD had put 0.14 J/m² over its own. The faces, their terminations and orientation, and the repeat were chosen, and not searched. The interfaces were kept sharp, so mixing and reaction weren't tried.", "resistance": "Landauer transmission at zero bias between two semi-infinite perfect crystals, from plane-wave PAW DFT in our DFT code, in r²SCAN, PBEsol and LAK (the meta-GGA of Lebeda, Aschebrock and Kümmel), all on one structure. The junction's potential comes from a slab of 396 atoms, with about 15 Å or more of each crystal, k-points that span 38 Å or more, a Gaussian smearing of 0.1 eV and no search for lower electronic states. Each crystal's potential comes from a bulk run of its own. The plane waves fade out smoothly around 510 eV in r²SCAN, 480 eV in PBEsol and 570 eV in LAK. The conductance per area, G, is averaged over the electrons' energies at 300 K, with the atoms at rest, and is summed over 52 inequivalent k-points in r²SCAN, on a fixed mesh of 10×10. With G₁ and G₂ the perfect crystals' ballistic conductances, the specific resistance is 1/G − (1/G₁ + 1/G₂)/2, a formula that takes the arriving electrons' directions to be randomised. 1 fΩ m² is 10⁻¹⁵ Ω m².", "adhesion": "The work of adhesion parts two materials. A bare lead is left with a perfect, pure face, for which any atoms come from or go to its bulk. Each half keeps the stack's plane lattice, and was shaken and relaxed by r²SCAN, with no search for reconstructions. The energies are single points with 20 k-points and 0.15 eV of smearing, extrapolated to none, each with a search for lower electronic states, which tries other magnetic orders in r²SCAN only. PBEsol and RPBE use r²SCAN's structures, scaled evenly to their own mean volume of the two leads."}, "checks_and_errors": {"resistance": "This method missed its lab check. On sharp joins of 27 pairs of elemental metals, the main method differed from the resistances measured in cold, mostly sputtered multilayers by a factor of 1.8 on average, with 16 too high, and several off by over threefold. A magnet counted by a quarter of the sum of its two spins' resistances. Without the 4 pairs that mix most in those samples the mean factor was 1.6. Where two pairs' measurements differ by over 75%, it ordered them rightly 83% of the time. Through a layer of h-BN it was many orders of magnitude under the one measurement, whose transferred sheet may not have been in clean contact. We found no usable measurement for a conducting liner, a residue or a compound's join. As a second code, SIESTA with TBtrans repeated 88 of our smaller junctions in PBEsol, on the same structures and by the same formula. Of those, 53 had a liner or residue, and 81 were drawn at random. It gave no result on 2 more. It hadn't finished 2 more. Our DFT code's whole resistance differed from SIESTA's by a median 1.9%, and by at most 17%.", "adhesion": "Works of adhesion missed our lab check, on 12 similar pairs, nearly all with Cu. Clean cells at 0 K differed from the measurements, most of which were made hot, by 99% of their size on average (10 too high).", "our_tests_of_these_stacks": "In 12 stacks, longer leads with refined k-points moved the resistance by under 4%, but by 9% through graphene. In eight, denser k-points moved the work by under 1%. Relaxing 4 Å more of each lead moved the work by up to 3%, and the resistance by up to 4% in six joins and by 5, 9 and 21% through three crystalline films. In 12 joins drawn at random, a search of twice the effort from another seed found a form over 0.01 J/m² lower once, by 0.02 J/m². Another orientation can change both values far more. ", "limits": "A real join is often rough, mixed or contaminated. A small repeat has no widely spaced misfit dislocations, and fixes the crystals' orientation and strain."}, "layers_in_r²SCAN": {"lower TiN": {"crystal": "rock salt", "surface_cells": 11, "principal_strains_in_the_plane_percent": [1.5, -0.1], "strain_along_the_normal_percent": -0.3}, "upper Ru": {"crystal": "hcp", "surface_cells": 16, "principal_strains_in_the_plane_percent": [0.1, -1.5], "strain_along_the_normal_percent": 0.4, "least_angle_between_its_closest_rows_of_metal_atoms_and_those_of_the_crystal_below_deg": 4}, "atoms_added_to_the_lower_and_the_upper_lead's_perfect_face": [0, 0]}, "resistance": {"by_method": {"r²SCAN": {"specific_resistance_fOhm_m2": 1.09, "conductance_per_fOhm_m2": 0.5469, "perfect_crystal's_ballistic_conductance_per_fOhm_m2": {"lower TiN": 1.12, "upper Ru": 1.69}, "percent_of_channels_reflected": {"lower TiN": 51.3, "upper Ru": 67.7}, "percent_that_must_reflect_for_want_of_a_channel_at_the_same_wavevector_of_this_cell": {"lower TiN": 0.0, "upper Ru": 34.0}, "change_in_the_resistance_on_every_other_k_point_percent": 2.4}, "PBEsol": {"specific_resistance_fOhm_m2": 1.03, "conductance_per_fOhm_m2": 0.5646, "perfect_crystal's_ballistic_conductance_per_fOhm_m2": {"lower TiN": 1.12, "upper Ru": 1.68}, "percent_of_channels_reflected": {"lower TiN": 49.5, "upper Ru": 66.5}, "percent_that_must_reflect_for_want_of_a_channel_at_the_same_wavevector_of_this_cell": {"lower TiN": 0.0, "upper Ru": 34.0}, "change_in_the_resistance_on_every_other_k_point_percent": 2.4}, "LAK": {"specific_resistance_fOhm_m2": 1.13, "conductance_per_fOhm_m2": 0.5366, "perfect_crystal's_ballistic_conductance_per_fOhm_m2": {"lower TiN": 1.13, "upper Ru": 1.7}, "percent_of_channels_reflected": {"lower TiN": 52.4, "upper Ru": 68.5}, "percent_that_must_reflect_for_want_of_a_channel_at_the_same_wavevector_of_this_cell": {"lower TiN": 0.0, "upper Ru": 34.0}, "change_in_the_resistance_on_every_other_k_point_percent": 2.1}}, "range_across_methods_as_percent_of_their_mean": 9.2, "what_it_adds_to_a_via_of_10_by_10_nm_in_r²SCAN_ohm": 10.9, "specific_resistance_if_the_join_scattered_every_electron_at_random_from_r²SCAN's_leads_fOhm_m2": 0.74}, "adhesion": {"lower TiN | upper Ru": {"work_of_adhesion_J_m2": {"r²SCAN": 2.05, "PBEsol": 2.22, "RPBE": 1.36}, "work_functions_of_the_parted_faces_in_r²SCAN_eV": {"lower half": 2.78, "upper half": 4.99}}}, "other_low_forms": [{"r²SCAN_energy_over_the_given_form_J_m2": 0.029, "atoms_added_to_the_lower_and_the_upper_lead's_perfect_face": [0, -4], "r²SCAN_specific_resistance_fOhm_m2": 1.5, "doubts": ["Some of these results are doubtful; see the notes after them."], "notes_on_the_results": {"doubts": ["In r²SCAN: a crystal's potential in the slab strays from its bulk's by over 0.15 eV somewhere, so the slab may be too short."]}}], "with_copper_for_comparison": {"TiN(001) | Cu(111)": {"specific_resistance_fOhm_m2": {"r²SCAN": 1.51, "PBEsol": 1.48, "LAK": 1.51}, "work_of_adhesion_J_m2": {"r²SCAN": 1.32, "PBEsol": 1.43, "RPBE": 0.7}}, "Cu(111) | Ru(0001)": {"specific_resistance_fOhm_m2": {"r²SCAN": 1.05, "PBEsol": 1.06, "LAK": 1.04}, "work_of_adhesion_J_m2": {"r²SCAN": 3.33, "PBEsol": 3.56, "RPBE": 2.57}}}, "bonds_and_charges_in_r²SCAN": {"lower TiN | upper Ru": {"spacing_of_the_two_first_layers_A": 2.25, "their_ranges_of_heights_A": [0.14, 0.43], "pairs_of_the_two_materials": {"N-Ru": {"shortest_A": 2.17, "within_2.59_A": {"per_nm2": 10.0, "mean_A": 2.28}}, "Ti-Ru": {"shortest_A": 2.44, "within_3.48_A": {"per_nm2": 43.0, "mean_A": 2.93}}}, "atoms_at_the_interface": {"lower TiN": {"N": {"atoms": 11, "mean_bader_charge_e": -1.68}, "Ti": {"atoms": 11, "mean_bader_charge_e": 1.78}}, "upper Ru": {"Ru": {"atoms": 16, "mean_bader_charge_e": -0.1}}}}, "the leads' deeper relaxed planes": {"lower TiN": {"N": {"atoms": 22, "mean_bader_charge_e": -1.82}, "Ti": {"atoms": 22, "mean_bader_charge_e": 1.83}}, "upper Ru": {"Ru": {"atoms": 32, "mean_bader_charge_e": 0.01}}}, "net_bader_charge_e_per_nm2": {"lower TiN": 1.2, "upper Ru": -1.2}}, "structure": {"about": "The relaxed slab. Its first 44 atoms and its next 32 are perfect crystal, which the lower and the upper lead continue.", "cell_A": [[9.607, 0.0, 0.0], [-2.9196, 10.4014, 0.0], [0.0, 0.0, 33.0]], "atoms_A": [["N", 0.933, 7.565, 8.609], ["N", 4.804, 0.0, 8.609], ["N", 5.754, 2.837, 8.609], ["N", 6.704, 5.673, 8.609], ["N", -1.952, 8.51, 8.609], ["N", 1.918, 0.946, 8.609], ["N", 2.868, 3.782, 8.609], ["N", 3.819, 6.619, 8.609], ["N", 4.769, 9.456, 8.609], ["N", 8.64, 1.891, 8.609], ["N", -0.017, 4.728, 8.609], ["Ti", -0.985, 6.619, 8.609], ["Ti", -0.034, 9.456, 8.609], ["Ti", 3.836, 1.891, 8.609], ["Ti", 4.786, 4.728, 8.609], ["Ti", 5.737, 7.565, 8.609], ["Ti", 0.0, 0.0, 8.609], ["Ti", 0.95, 2.837, 8.609], ["Ti", 1.901, 5.673, 8.609], ["Ti", 2.851, 8.51, 8.609], ["Ti", 6.722, 0.946, 8.609], ["Ti", 7.672, 3.782, 8.609], ["N", -0.985, 6.619, 6.5], ["N", -0.034, 9.456, 6.5], ["N", 3.836, 1.891, 6.5], ["N", 4.786, 4.728, 6.5], ["N", 5.737, 7.565, 6.5], ["N", 0.0, 0.0, 6.5], ["N", 0.95, 2.837, 6.5], ["N", 1.901, 5.673, 6.5], ["N", 2.851, 8.51, 6.5], ["N", 6.722, 0.946, 6.5], ["N", 7.672, 3.782, 6.5], ["Ti", 6.704, 5.673, 6.5], ["Ti", -1.952, 8.51, 6.5], ["Ti", 1.918, 0.946, 6.5], ["Ti", 2.868, 3.782, 6.5], ["Ti", 3.819, 6.619, 6.5], ["Ti", 4.769, 9.456, 6.5], ["Ti", 8.64, 1.891, 6.5], ["Ti", -0.017, 4.728, 6.5], ["Ti", 0.933, 7.565, 6.5], ["Ti", 4.804, 0.0, 6.5], ["Ti", 5.754, 2.837, 6.5], ["Ru", 5.94, 4.556, 23.614], ["Ru", -1.083, 3.906, 23.614], ["Ru", 1.501, 3.256, 23.614], ["Ru", 4.086, 2.606, 23.614], ["Ru", 6.67, 1.956, 23.614], ["Ru", -0.353, 1.306, 23.614], ["Ru", 2.231, 0.656, 23.614], ["Ru", 4.816, 0.006, 23.614], ["Ru", 4.48, 9.757, 23.614], ["Ru", -2.543, 9.107, 23.614], ["Ru", 0.042, 8.457, 23.614], ["Ru", 2.626, 7.807, 23.614], ["Ru", 5.21, 7.157, 23.614], ["Ru", -1.813, 6.507, 23.614], ["Ru", 0.772, 5.857, 23.614], ["Ru", 3.356, 5.206, 23.614], ["Ru", 7.423, 4.995, 25.753], ["Ru", 0.4, 4.345, 25.753], ["Ru", 2.984, 3.695, 25.753], ["Ru", 5.568, 3.045, 25.753], ["Ru", 8.153, 2.395, 25.753], ["Ru", 1.13, 1.745, 25.753], ["Ru", 3.714, 1.095, 25.753], ["Ru", 6.298, 0.445, 25.753], ["Ru", 5.963, 10.196, 25.753], ["Ru", -1.06, 9.546, 25.753], ["Ru", 1.524, 8.896, 25.753], ["Ru", 4.108, 8.246, 25.753], ["Ru", 6.693, 7.596, 25.753], ["Ru", -0.33, 6.945, 25.753], ["Ru", 2.254, 6.295, 25.753], ["Ru", 4.838, 5.645, 25.753], ["N", 6.624, 10.376, 14.912], ["N", 0.942, 2.794, 14.966], ["N", 1.939, 5.714, 14.938], ["N", 2.862, 8.513, 14.904], ["N", 6.679, 0.907, 14.938], ["N", 7.668, 3.8, 14.958], ["N", -0.919, 6.647, 14.916], ["N", -0.087, 9.451, 14.925], ["N", 3.818, 1.844, 14.961], ["N", 4.797, 4.783, 14.967], ["N", 5.801, 7.576, 14.917], ["Ti", 4.732, 9.456, 14.925], ["Ti", 8.694, 1.855, 14.958], ["Ti", -0.083, 4.762, 14.986], ["Ti", 0.977, 7.583, 14.896], ["Ti", 1.855, 10.365, 14.934], ["Ti", 5.81, 2.788, 15.012], ["Ti", 6.686, 5.709, 14.937], ["Ti", -1.951, 8.521, 14.91], ["Ti", 1.939, 0.911, 14.933], ["Ti", 2.818, 3.813, 15.038], ["Ti", 3.847, 6.669, 14.909], ["N", 4.766, 9.457, 12.822], ["N", 8.634, 1.895, 12.848], ["N", -0.009, 4.722, 12.854], ["N", 0.941, 7.566, 12.815], ["N", 4.794, 0.001, 12.829], ["N", 5.749, 2.842, 12.865], ["N", 6.712, 5.672, 12.837], ["N", -1.949, 8.511, 12.817], ["N", 1.911, 0.947, 12.834], ["N", 2.874, 3.78, 12.865], ["N", 3.83, 6.62, 12.822], ["Ti", 2.855, 8.516, 12.802], ["Ti", 6.706, 0.947, 12.826], ["Ti", 7.668, 3.779, 12.835], ["Ti", -0.961, 6.618, 12.819], ["Ti", -0.047, 9.459, 12.804], ["Ti", 3.839, 1.902, 12.848], ["Ti", 4.782, 4.717, 12.853], ["Ti", 5.757, 7.569, 12.805], ["Ti", 9.586, 0.002, 12.813], ["Ti", 0.958, 2.842, 12.839], ["Ti", 1.913, 5.667, 12.832], ["N", 2.852, 8.511, 10.716], ["N", 6.72, 0.951, 10.73], ["N", 7.672, 3.782, 10.729], ["N", -0.982, 6.616, 10.726], ["N", -0.035, 9.457, 10.72], ["N", 3.836, 1.894, 10.737], ["N", 4.787, 4.727, 10.738], ["N", 5.739, 7.564, 10.72], ["N", -0.001, 0.003, 10.724], ["N", 0.952, 2.838, 10.732], ["N", 1.903, 5.67, 10.732], ["Ti", 0.937, 7.561, 10.705], ["Ti", 4.799, 0.006, 10.704], ["Ti", 5.756, 2.842, 10.72], ["Ti", 6.706, 5.669, 10.708], ["Ti", -1.953, 8.51, 10.704], ["Ti", 1.919, 0.95, 10.709], ["Ti", 2.868, 3.779, 10.717], ["Ti", 3.826, 6.615, 10.705], ["Ti", 4.765, 9.461, 10.702], ["Ti", 8.644, 1.897, 10.717], ["Ti", -0.02, 4.722, 10.715], ["Ru", 7.411, 4.908, 17.277], ["Ru", 0.399, 4.321, 17.413], ["Ru", 2.994, 3.678, 17.465], ["Ru", 5.561, 3.05, 17.449], ["Ru", 8.138, 2.455, 17.357], ["Ru", 1.112, 1.889, 17.179], ["Ru", 3.734, 1.213, 17.086], ["Ru", 6.372, 0.499, 17.046], ["Ru", 6.098, 10.23, 17.044], ["Ru", -0.928, 9.537, 17.089], ["Ru", 1.551, 8.816, 17.212], ["Ru", 4.044, 8.179, 17.199], ["Ru", 6.576, 7.537, 17.07], ["Ru", -0.416, 6.888, 17.031], ["Ru", 2.208, 6.223, 17.03], ["Ru", 4.813, 5.523, 17.086], ["Ru", 5.942, 4.59, 19.407], ["Ru", -1.075, 3.917, 19.446], ["Ru", 1.508, 3.246, 19.461], ["Ru", 4.089, 2.574, 19.454], ["Ru", 6.676, 1.926, 19.4], ["Ru", -0.348, 1.289, 19.309], ["Ru", 2.23, 0.66, 19.28], ["Ru", 4.825, 0.007, 19.295], ["Ru", 4.508, 9.76, 19.267], ["Ru", -2.518, 9.108, 19.216], ["Ru", 0.042, 8.459, 19.257], ["Ru", 2.61, 7.801, 19.307], ["Ru", 5.184, 7.162, 19.271], ["Ru", 7.762, 6.526, 19.268], ["Ru", 0.755, 5.894, 19.338], ["Ru", 3.357, 5.245, 19.382], ["Ru", 7.421, 5.018, 21.5], ["Ru", 0.404, 4.364, 21.514], ["Ru", 2.992, 3.707, 21.515], ["Ru", 5.578, 3.046, 21.508], ["Ru", 8.158, 2.377, 21.501], ["Ru", 1.126, 1.717, 21.488], ["Ru", 3.706, 1.063, 21.481], ["Ru", 6.298, 0.418, 21.47], ["Ru", 5.966, 10.18, 21.461], ["Ru", -1.065, 9.54, 21.457], ["Ru", 1.52, 8.894, 21.468], ["Ru", 4.11, 8.251, 21.468], ["Ru", 6.688, 7.607, 21.46], ["Ru", -0.346, 6.962, 21.462], ["Ru", 2.244, 6.311, 21.476], ["Ru", 4.836, 5.666, 21.486]]}, "run_times": ["r²SCAN relaxation of a bulk crystal, in our DFT code, 2 runs (2 atoms): 6 to 8 s each on 8 vCPUs (AMD EPYC).", "r²SCAN relaxation of the bulk crystals on their common plane lattice, in our DFT code (2 atoms): 105 s on 16 vCPUs (Intel Xeon).", "search for the stack's forms with the learned potentials PET-MAD-XS and PET-MAD, 4 runs (185 to 190 atoms): 926 to 2,461 s each on 16 vCPUs (AMD EPYC, Intel Xeon).", "r²SCAN relaxation of the stack, in our DFT code, 6 runs (184 to 190 atoms): 37 to 83 s each on one H100.", "r²SCAN single point of a strained bulk crystal, in our DFT code (2 atoms): 35 s on 16 vCPUs (AMD EPYC).", "r²SCAN single point, in our DFT code, 3 runs (110 to 190 atoms): 48 to 102 s each on one H100.", "r²SCAN relaxation of one of the parted halves, in our DFT code (110 atoms): 15 s on one H100.", "PBEsol relaxation of a bulk crystal, in our DFT code (2 atoms): 9 s on 16 vCPUs (AMD EPYC).", "PBEsol relaxation of a bulk crystal, in our DFT code (2 atoms): 10 s on 8 vCPUs (AMD EPYC).", "PBEsol single point, in our DFT code, 2 runs (110 to 190 atoms): 27 to 51 s each on one H100.", "RPBE relaxation of a bulk crystal, in our DFT code (2 atoms): 12 s on 16 vCPUs (AMD EPYC).", "RPBE relaxation of a bulk crystal, in our DFT code (2 atoms): 10 s on 8 vCPUs (AMD EPYC).", "RPBE single point, in our DFT code, 2 runs (110 to 190 atoms): 34 to 64 s each on one H100.", "r²SCAN relaxation of one of the parted halves, in our DFT code (80 atoms): 287 s on 16 vCPUs (Intel Xeon).", "r²SCAN single point, in our DFT code (80 atoms): 1,222 s on 16 vCPUs (AMD EPYC).", "PBEsol single point, in our DFT code (80 atoms): 671 s on 16 vCPUs (AMD EPYC).", "RPBE single point, in our DFT code (80 atoms): 827 s on 16 vCPUs (AMD EPYC).", "r²SCAN transmission in our DFT code, 2 runs (392 to 396 atoms): 249 to 253 s each on one H100.", "PBEsol transmission in our DFT code (396 atoms): 223 s on one H100.", "LAK transmission in our DFT code (396 atoms): 287 s on one H100."]}